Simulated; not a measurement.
{"formula": "YPtGe2", "space_group": "Cmcm", "property": "orbital make-up of the electronic states", "method": {"name": "r²SCAN, with Löwdin's projections of the states", "program": "our DFT code", "known_error": "In our tests on 61 crystals, our DFT code and VASP agreed within 0.05 eV on a centre and 1 point on a share nine times in ten, but another choice of orbitals often changes a share by 10 to 60% of itself, and typically moves a centre by 0.1 eV, or by 0.3 for an early metal's d and 0.7 for a metal's p."}, "notes": ["Our DFT code projects the states on free atoms' orbitals, made orthogonal by Löwdin's method, and our own script averages over energy, so counts and shares are approximate.", "A shell's centre is the mean energy of the middle 80% of its filled states, over all its element's atoms, and its marks are the means around their 10% and 90% points. Its count includes its share of the bonds, so a formally empty shell has one too.", "Energies are from the Fermi level, and states are counted down to −12 eV, or −17 for Y 4d, Ge 4s and Ge 4p. A shell may have gaps between its marks, so its centre is a mean and needn't be a level. Weight in a distant band can pull a mark far out, and the centre too.", "Densities of states are of both spins, and are converged to about 5%, except beside narrow peaks and in dips. Those at the Fermi level are averaged over about 0.1 eV, so beside a steep edge they take in its tail.", "The rest of the states lies in shells that aren't named, such as most elements' outer s, or in no orbital, as between the atoms. Most metals' empty p shells aren't projected on, so their neighbours' counts and shares take in part of that weight.", "The d shell of Y is wide enough to take in part of the neighbours' states, so its weight in the filled states and at the Fermi level can be too high.", "These states are calculated without spin–orbit coupling, which would split Pt 5d."], "caution": "The crystal's structure or ground state is in some doubt; see the notes after the results.", "values": {"filled_shells": {"Y 4d": {"electrons_per_atom": 2.0, "centre_eV": -2.79, "lower_mark_eV": -8.4, "upper_mark_eV": -0.5}, "Pt 5d": {"electrons_per_atom": 8.9, "centre_eV": -4.36, "lower_mark_eV": -6.3, "upper_mark_eV": -2.3}, "Ge 4s": {"electrons_per_atom": 1.4, "centre_eV": -9.25, "lower_mark_eV": -11.7, "upper_mark_eV": -2.7}, "Ge 4p": {"electrons_per_atom": 2.9, "centre_eV": -3.9, "lower_mark_eV": -8.0, "upper_mark_eV": -0.9}}, "states_at_the_fermi_level_per_eV_per_atom": 0.29, "mean_states_per_eV_per_atom_in_ranges_from_the_fermi_level": {"−1.5 to 0 eV": 0.43, "−0.3 to 0 eV": 0.31, "0 to 0.3 eV": 0.26, "0 to 1.5 eV": 0.33}, "shares_at_the_fermi_level_percent": {"Ge 4p": 34, "Y 4d": 33, "Pt 5d": 17, "Ge 4s": 8, "the rest": 8}, "states_at_the_fermi_level_per_eV_per_atom_of_its_element": {"Y 4d": 0.38, "Pt 5d": 0.2, "Ge 4s": 0.048, "Ge 4p": 0.2}}, "structure": {"cell": {"a": 4.097, "b": 17.492, "c": 4.37}, "sites": [["Y", "4c", 0, 0.1043, 0.25], ["Pt", "4c", 0, 0.3281, 0.25], ["Ge", "4c", 0, 0.4663, 0.25], ["Ge", "4c", 0, 0.7454, 0.25]], "relaxed_in": "r²SCAN", "starting_structure": "a calculated one from the Alexandria database"}, "ground_state": {"method": "r²SCAN", "program": "our DFT code", "energy_above_hull_meV_per_atom": 64, "magnetic_order": "none"}, "notes_on_the_results": {"notes": ["Within 1.5 eV of the Fermi level the density of states, per eV and atom and averaged over about 0.1 eV, is highest (0.55) at −0.95 eV. Within 1.5 eV of the Fermi level it is lowest (0.26) at +0.10 eV.", "The remaining notes are on the crystal's structure and ground state.", "The crystal lies 64 meV per atom above another structure of this formula, one from the Materials Project in space group Immm."]}, "run_times": {"this_property": ["Our DFT code, r²SCAN single point with density of states (8 atoms, 648 k-points, 4,335-point k-mesh for the density of states): 54 s on 16 vCPUs (Intel Xeon)."]}}